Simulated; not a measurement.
{"formula": "AgZnGaS3", "space_group": "Cm", "property": "lattice thermal conductivity", "of": {"temperature_K": 300}, "method": {"name": "the phonons' Boltzmann equation with three-phonon, four-phonon and isotope scattering, and wave-like tunnelling between branches, on forces from r²SCAN", "program": "The DFT code, phono3py 4.13 and FourPhonon 1.3, with our own scripts for the force constants", "known_error": "In our test of r²SCAN near 300 K on 44 crystals that are bonded in three dimensions, it lay typically 13% above single crystals' measured values and 50% above polycrystals', and one in ten was off by a factor of 2."}, "notes": ["The crystal is taken as perfectly ordered, and any mixing of its elements on one kind of site, as in a solid solution, would usually lower the conductivity, and greatly if their masses differ widely.", "The conductivity is a mean over directions, for the perfect lattice as it is at 0 K, whether or not that survives to this temperature.", "The force constants were fitted to the forces in 244 randomly displaced supercells, with Born charges found by perturbation theory with r²SCAN.", "The strongest bonds set the cubic forces' share, which says little of a loosely held atom.", "The carriers' medians are weighted by the heat that each mode carries, and that of the free path needn't be the product of the other two. These medians follow whichever modes still carry the heat, so more scattering can raise them.", "Branches are counted from the lowest at each wavevector.", "The phonons' mesh has 2,210 wavevectors, and a listed mode's share of the heat is that of all its equivalent wavevectors together. The modes nearest Γ also stand for the longer waves that the mesh misses, so their shares, and those of the lowest frequencies, depend on the mesh. The four-phonon rates are sampled at random, so the lifetime and share of a mode that is scattered mostly that way can be far off.", "Tunnelling between branches is in the conductivity, and is left out of the shares of the heat and of the medians.", "The grains' walls are taken to scatter every phonon. The values by axis within one grain have the bulk crystal's tunnelling.", "An element's sites are numbered in the order in which the structure lists them.", "Wavevectors q are in the reciprocal axes of the conventional cell.", "The remaining notes are on the crystal's structure and ground state.", "r²SCAN puts Cu's and Ag's filled d levels too high, so such a compound's gap is typically 0.6 to 1.1 eV too narrow, and can close."], "values": {"conductivity_W_per_m_K": 3.1, "conductivity_by_axis_W_per_m_K": {"a": 2.6, "b": 3.7, "c": 2.7}, "principal_conductivities_W_per_m_K": [2.5, 3.0, 3.7], "isotopically_pure_conductivity_W_per_m_K": 3.1, "conductivity_in_100_nm_grains_W_per_m_K": 1.7, "conductivity_by_axis_within_one_100_nm_grain_W_per_m_K": {"a": 1.3, "b": 2.5, "c": 1.2}, "frequency_below_which_heat_is_carried_in_100_nm_grains_cm-1": {"50%": 54, "90%": 135}, "percent_of_heat_by_the_lowest_three_branches_in_100_nm_grains": 52, "lattice_thermal_diffusivity_mm2_per_s": 1.7, "isochoric_heat_capacity_MJ_per_m3_K": 1.8, "heat_carriers": {"median_free_path_nm": 94, "median_speed_km_per_s": 2.2, "median_lifetime_ps": 39, "percent_of_heat_capacity_that_carries_half_the_heat": 0.33}, "frequency_below_which_heat_is_carried_cm-1": {"50%": 28, "90%": 107}, "percent_of_heat_by_frequency_cm-1": {"0 to 20": 29, "20 to 40": 35, "40 to 60": 11, "60 to 80": 7, "80 to 100": 7, "100 to 120": 5, "120 to 140": 3, "over 140": 5}, "percent_of_heat_by_branch": {"1": 25, "2": 33, "3": 15, "4": 9, "5": 2, "6": 5, "7 to 18": 12}, "modes_that_carry_the_most_heat": [{"branch": 1, "at": "q = (1/5, 0, −1/13)", "equivalent_wavevectors": 2, "frequency_cm-1": 13, "speed_km_per_s": 2.4, "lifetime_ps": 360, "percent_of_heat": 3.9}, {"branch": 3, "at": "q = (0, 0, 1/13)", "equivalent_wavevectors": 2, "frequency_cm-1": 25, "speed_km_per_s": 5.1, "lifetime_ps": 80, "percent_of_heat": 3.5}, {"branch": 2, "at": "q = (1/5, 0, 0)", "equivalent_wavevectors": 2, "frequency_cm-1": 16, "speed_km_per_s": 2.7, "lifetime_ps": 210, "percent_of_heat": 3.0}, {"branch": 2, "at": "q = (0, 0, 1/13)", "equivalent_wavevectors": 2, "frequency_cm-1": 13, "speed_km_per_s": 2.6, "lifetime_ps": 240, "percent_of_heat": 2.8}, {"branch": 2, "at": "q = (0, 1/17, 1/13)", "equivalent_wavevectors": 4, "frequency_cm-1": 19, "speed_km_per_s": 3.2, "lifetime_ps": 76, "percent_of_heat": 2.4}, {"branch": 1, "at": "q = (0, 1/17, 0)", "equivalent_wavevectors": 2, "frequency_cm-1": 10, "speed_km_per_s": 1.9, "lifetime_ps": 360, "percent_of_heat": 2.4}, {"branch": 2, "at": "q = (0, 1/17, 0)", "equivalent_wavevectors": 2, "frequency_cm-1": 15, "speed_km_per_s": 2.8, "lifetime_ps": 160, "percent_of_heat": 2.3}, {"branch": 1, "at": "q = (0, 0, 1/13)", "equivalent_wavevectors": 2, "frequency_cm-1": 12, "speed_km_per_s": 2.4, "lifetime_ps": 220, "percent_of_heat": 2.1}], "heat_capacity_weighted_anharmonic_linewidth_percent_of_frequency": 2.8, "cubic_forces_at_classical_thermal_displacements_percent_of_harmonic": 21, "four_phonon_percent_of_heat_carrying_phonons_scattering": 29, "tunnelling_percent_of_conductivity": 3}, "structure": {"cell": {"a": 12.933, "b": 3.798, "c": 5.666, "beta": 115.86}, "sites": [["Ag", "2a", 0, 0, 0], ["Zn", "2a", 0.3326, 0, 0.3155], ["Ga", "2a", 0.6638, 0, 0.6643], ["S", "2a", 0.1777, 0, 0.4378], ["S", "2a", 0.4986, 0, 0.6981], ["S", "2a", 0.8182, 0, 0.0662]], "relaxed_in": "r²SCAN", "starting_structure": "a calculated one, made by putting other elements into a structure from the Materials Project or the Crystallography Open Database and relaxing it with the learned potential PET-OMat"}, "ground_state": {"method": "r²SCAN", "program": "dft", "energy_above_hull_meV_per_atom": 22, "magnetic_order": "none"}, "notes_on_the_results": {"notes": ["The direction of the lowest principal value lies 20° from a.", "The conductivity would be 49% higher without four-phonon scattering, and 1% lower in the relaxation-time approximation.", "Our own correction for the longest sound waves, which phono3py's mesh samples poorly, gives 16% of the conductivity.", "Tunnelling isn't calculated again for the mean values without four-phonon scattering, with one isotope of each element and in grains, but is held at 0.09 W/(m K).", "By the fitted force constants, the lowest optical mode at Γ is 45 cm⁻¹, moving the atoms mostly along b, with 56% of its kinetic energy on Ag, 18% on Zn, 15% on S and 10% on Ga; and the lowest mode of the waves that double the cell, at the zone-boundary point q = (1, 0, 0), is 33 cm⁻¹, moving the atoms mostly along b, with 80% of its kinetic energy on Ag and 14% on S (11% on S2). Under 40 cm⁻¹ the fit can be off by tens of cm⁻¹, and can hide a weak instability.", "A separate calculation of its harmonic spectrum, by frozen waves, found no imaginary mode at its own wavevectors."]}, "run_times": {"this_property": ["Drawing of randomly displaced supercells: 1 s on 4 vCPUs (AMD EPYC).", "r²SCAN single point, 242 runs: from 8 s (18 atoms, 18 k-points) to 32 s (30 atoms, 15 k-points) on 4 vCPUs (AMD EPYC), summing to 66 min.", "r²SCAN single point, 6 runs: from 7 s (18 atoms, 48 k-points) to 16 s (30 atoms, 32 k-points) on 16 vCPUs (AMD EPYC), summing to 68 s.", "r²SCAN DFPT permittivity and Born charges with their ground state (6 atoms, 200 k-points, 1,372-point k-mesh for the density and further k-points of its own for the field's response): 51 s on 16 vCPUs (AMD EPYC).", "phono3py and FourPhonon, phonon Boltzmann transport with three-phonon scattering and randomly sampled four-phonon processes, after a fit of force constants to given forces (6 atoms, 2,210 three-phonon q-points): 7.4 min on 16 vCPUs (AMD EPYC).", "Together these used 6.9 vCPU-hours."]}}